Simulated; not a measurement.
{"formula": "FeS2", "space_group": "Pa-3", "property": "the gap and the moments in HISS, a hybrid with two range separations", "method": {"name": "a middle-range hybrid, starting from the crystal as relaxed in r²SCAN", "program": "dft", "run_in": "HISS", "in_general": "HISS has exact exchange only at middle range (Lucero et al., 2012). Spin–orbit coupling and zero-point motion are left out. Allowing for those, in our tests it usually beat HSE06 in main-group semiconductors above 1.5 eV (tetrahedral ones mostly within 0.3), copper and silver halides, and wide-gap ionic crystals, though there it stays too narrow. Narrower gaps were too wide, and transition-metal oxides' by up to 3 eV. The DFT code gives the levels and the moments, and our own scripts find the band edges among them.", "caveats": ["If this gap lies between the filled and the empty d levels of Fe, a hybrid may overstate it, since in pyrite HSE06 sets such levels over 1 eV farther apart than GW does (Zhang and Jiang, 2021, Front. Chem. 9, 747972).", "The authors of HISS fitted its three parameters partly to the band gaps of a small set of solids, and this crystal may have been among them."]}, "notes": ["The DFT code calculated the crystal as relaxed in r²SCAN, with no atom moved, in HISS, which has exact exchange only at middle range, on PBE: at most 36%, where two electrons are 0.8 Å apart, and none where they meet or are far apart."], "structure": {"cell": {"a": 5.403}, "sites": [["Fe", "4a", 0, 0, 0], ["S", "8c", 0.385, 0.385, 0.385]], "relaxed_in": "r²SCAN", "starting_structure": "a measured one from the Crystallography Open Database"}, "values": {"band_gap_by_HISS_in_eV": 3.01, "excess_of_the_least_direct_gap_over_the_band_gap_by_HISS_in_eV": 0}, "notes_on_the_results": {"notes": ["Band gap (HISS): 3.01 eV, direct, at Γ. If this gap lies between the filled and the empty d levels of Fe, a hybrid may overstate it, since in pyrite HSE06 sets such levels over 1 eV farther apart than GW does (Zhang and Jiang, 2021, Front. Chem. 9, 747972). r²SCAN's own gap is 0.91 eV, from a point near k = (0.45, 0, 0) to Γ, and its least direct gap is 0.99 eV. Here k is in the reciprocal axes of the conventional cell."]}, "run_times": {"this_calculation": ["HISS single point with band energies (12 atoms, 5×5×5 k-mesh, bands at 4 k-points): 83 s on 16 vCPUs (AMD EPYC)."]}}